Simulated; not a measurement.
{"formula": "AcAgMo2O8", "space_group": "P-3m1", "property": "orbital make-up of the electronic states", "method": {"name": "r²SCAN, with Löwdin's projections of the states", "program": "our DFT code", "known_error": "In our tests on 61 crystals, our DFT code and VASP agreed within 0.05 eV on a centre and 1 point on a share nine times in ten, but another choice of orbitals often changes a share by 10 to 60% of itself, and typically moves a centre by 0.1 eV, or by 0.3 for an early metal's d and 0.7 for a metal's p."}, "notes": ["Our DFT code projects the states on free atoms' orbitals, made orthogonal by Löwdin's method, and our own script averages over energy, so counts and shares are approximate.", "A shell's centre is the mean energy of the middle 80% of its filled states, over all its element's atoms, and its marks are the means around their 10% and 90% points. Its count includes its share of the bonds, so a formally empty shell has one too.", "What a shell has below the lowest energy that is counted, as in the 2s bands of N, O and F, is left out, so its count can be short.", "Energies are from the valence-band top, and states are counted down to −12 eV. A shell may have gaps between its marks, so its centre is a mean and needn't be a level. Weight in a distant band can pull a mark far out, and the centre too.", "The shares of the highest filled and the lowest empty state are means over any states that are degenerate with them. Those within 0.3 eV can differ, since a flatter band nearby can outweigh that state.", "The rest of the states lies in shells that aren't named, such as most elements' outer s, or in no orbital, as between the atoms. Most metals' empty p shells aren't projected on, so their neighbours' counts and shares take in part of that weight.", "The d shell of Ac is wide enough to take in part of the neighbours' states, so its weight in the filled states can be too high.", "The f shell of Ac is empty in the free atom, so its count is mixed in from other states, and its weight in the filled states depends much on the projection.", "The values leave out spin–orbit coupling.", "The remaining notes are on the crystal's structure and ground state.", "r²SCAN puts Cu's and Ag's filled d levels too high, so such a compound's gap is typically 0.8 to 1.5 eV too narrow, and can close."], "values": {"filled_shells": {"Ag 4d": {"electrons_per_atom": 9.9, "centre_eV": -1.02, "lower_mark_eV": -2.6, "upper_mark_eV": 0.0}, "Ac 6d": {"electrons_per_atom": 1.0, "centre_eV": -3.35, "lower_mark_eV": -4.7, "upper_mark_eV": -1.5}, "Ac 5f": {"electrons_per_atom": 0.4, "centre_eV": -2.56, "lower_mark_eV": -4.3, "upper_mark_eV": -1.3}, "Mo 4d": {"electrons_per_atom": 3.4, "centre_eV": -4.14, "lower_mark_eV": -4.7, "upper_mark_eV": -3.2}, "O 2p": {"electrons_per_atom": 4.7, "centre_eV": -2.49, "lower_mark_eV": -4.4, "upper_mark_eV": -1.0}}, "shares_within_0.3_eV_of_the_valence_band_top_percent": {"Ag 4d": 59, "O 2p": 38, "Mo 4d": 1, "the rest": 2}, "shares_within_0.3_eV_of_the_conduction_band_bottom_percent": {"Mo 4d": 48, "O 2p": 26, "Ac 6d": 8, "Ac 5f": 1, "the rest": 17}, "shares_of_the_highest_filled_state_percent": {"Ag 4d": 54, "O 2p": 43, "Mo 4d": 1, "the rest": 2}, "shares_of_the_lowest_empty_state_percent": {"Mo 4d": 48, "O 2p": 24, "Ac 6d": 10, "the rest": 17}}, "structure": {"cell": {"a": 6.145, "c": 6.817}, "sites": [["Ag", "1a", 0, 0, 0], ["Ac", "1b", 0, 0, 0.5], ["Mo", "2d", "1/3", "2/3", 0.1699], ["O", "2d", "1/3", "2/3", 0.919], ["O", "6i", 0.1743, 0.8257, 0.2561]], "relaxed_in": "r²SCAN", "starting_structure": "a calculated one from the Alexandria database"}, "ground_state": {"method": "r²SCAN", "program": "our DFT code", "energy_above_hull_meV_per_atom": 80, "magnetic_order": "none"}, "run_times": {"this_property": ["Our DFT code, r²SCAN single point with density of states (12 atoms, 100 k-points, 968-point k-mesh for the density of states): 21 s on 16 vCPUs (Intel Xeon)."]}}